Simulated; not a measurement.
{"formula": "TlICl5", "space_group": "C2/c", "property": "relaxed structure and formation energy", "method": {"name": "r²SCAN+rVV10", "program": "our DFT code"}, "notes": ["The values with spin–orbit coupling rest on a further run, with no atom moved. All the others leave it out. In our tests on six compounds, our DFT code and VASP differed by 0.01 eV per atom on average in the coupling's effect on the formation energy.", "The hull is built from a list of measured and predicted phases of these elements, in the same method. Most of those were relaxed by a learned potential and then loosely by DFT, which in a few left the potential's cell as it was.", "Without spin–orbit coupling, which lowers free atoms of Tl, Pb, Bi and Po, the cohesive energy is too high.", "The states at the Fermi level are averaged over about 0.1 eV.", "A label such as Cl1 counts that element's sites, in the structure's order.", "The formation energy is relative to hcp Tl, solid I₂ and Cl₂ molecules.", "Our list of phases has no other structure of this formula, so none was compared."], "caution": "Some of these results are doubtful; see the notes after them.", "values": {"formation_energy_eV_per_atom": -0.578, "energy_above_hull_meV_per_atom": 96, "cohesive_energy_eV_per_atom": 2.06, "band_gap_eV": 0.0, "states_at_fermi_level_per_eV_per_atom": 0.1, "unenhanced_sommerfeld_coefficient_mJ_per_K2_per_mol_of_atoms": 0.22, "density_g_per_cm3": 4.0, "volume_Å3_per_atom": 30.17, "magnetic_order": "none", "formation_energy_with_spin_orbit_eV_per_atom": -0.56, "band_gap_with_spin_orbit_eV": 0.0, "states_at_fermi_level_with_spin_orbit_per_eV_per_atom": 0.1, "dimensions_of_bonding": 3, "is_polar": false, "nearest_neighbours_Å": {"I–Cl": 2.5, "Tl–Cl": 2.58}, "neighbours": {"Tl": "6 Cl (2 at 2.58 to 2.62 and 4 at 2.95 to 2.98 Å, the nearest two 180° apart)", "I": "4 Cl (2 at 2.50 and 2 at 2.53 Å) [ICl₄ square]", "Cl1": "2 Tl at 2.58 and 2.62 Å (180° apart)", "Cl2": "1 I at 2.50 Å and 1 Tl at 2.95 Å (I–Cl–Tl 137°)", "Cl3": "1 I at 2.53 Å and 1 Tl at 2.98 Å (I–Cl–Tl 109°)"}, "lowest_mixture_of_other_formulas": [{"formula": "TlCl3", "space_group": "C2/m", "share_of_atoms": 0.571, "formation_energy_eV_per_atom": -0.939, "structure_is_from": "the Materials Project"}, {"formula": "ICl3", "space_group": "P-1", "share_of_atoms": 0.286, "formation_energy_eV_per_atom": -0.355, "structure_is_from": "the Materials Project"}, {"formula": "ICl", "space_group": "P2_1/c", "share_of_atoms": 0.143, "formation_energy_eV_per_atom": -0.251, "structure_is_from": "the Materials Project"}], "energy_above_that_mixture_meV_per_atom": 96}, "structure": {"cell": {"a": 14.092, "b": 5.204, "c": 11.753, "beta": 101.45}, "sites": [["Tl", "4e", 0, 0.403, 0.25], ["I", "4c", 0.25, 0.25, 0], ["Cl", "4e", 0, -0.1004, 0.25], ["Cl", "8f", 0.0844, 0.2939, 1.0442], ["Cl", "8f", 0.2115, 0.6045, 0.8503]], "relaxed_in": "r²SCAN+rVV10", "before_relaxation": {"source": "a calculated one from the Alexandria database", "space_group": "C2/c", "cell": {"a": 16.378, "b": 5.267, "c": 14.227, "beta": 119.32}, "sites": [["Tl", "4e", 0, 0.5445, 0.25], ["I", "4c", 0.25, 0.25, 0], ["Cl", "4e", 0, 0.0459, 0.25], ["Cl", "8f", 0.1059, 0.4471, 0.9939], ["Cl", "8f", 0.2056, 0.4563, 0.8203]]}}, "notes_on_the_results": {"notes": ["DFT reaches this structure both by itself and after a learned potential has taken the relaxation's first steps. No distortion of lower symmetry was looked for, except any that an order of spins or orbitals brings, so the crystal may be unstable against one.", "The crystal's relaxation moved far from the starting structure.", "Through its 6 Cl, Tl shares corners with 2 Tl (Tl–Cl–Tl 180°) and 4 I. Through its 4 Cl, I shares corners with 4 Tl.", "The crystal's strongest bonds, judged by their lengths, formed layers before its relaxation, and now form a three-dimensional network. A bond that joins them, Tl–Cl, has shortened from 4.77 to 2.95 Å.", "No moments survive from a start with parallel spins.", "In our runs, under 1% of the halogen-rich crystals that began from a measured structure were metals without moments. So the real crystal may distort, split its valences or take moments, and have a gap, though HSE06 seldom opened one in such a metal's own structure."], "on_the_method": {"known_error": "On compounds with a large volume per atom in our tests, it missed measured formation enthalpies by 0.06 eV per atom and volumes by 1.7% on average. Its competing phases and elements may have used any of our builds. Put on one zero, their energies agreed within 0.13 meV per atom in nine of ten, but about one magnetic run in fifty ended in another state."}}, "run_times": {"relaxation_and_ground_state": ["The learned potential PET-MAD, first guess at the structure, which DFT may not use (14 atoms): 16 s on 4 vCPUs (AMD EPYC).", "Our DFT code, r²SCAN+rVV10 single point, 2 runs (14 atoms): 16 s (48 k-points, light settings) and 23 s (20 k-points, spin-polarised) on 4 vCPUs (Intel Xeon).", "Our DFT code, r²SCAN+rVV10 single point, 2 runs (14 atoms, spin-polarised): 9 s (48 k-points, light settings) and 16 s (24 k-points) on 16 vCPUs (Intel Xeon).", "Our DFT code, r²SCAN+rVV10 relaxation, 6 runs (14 atoms): from 14 s (50 k-points, 2 steps) to 46 s (108 k-points, 14 steps) on 16 vCPUs (Intel Xeon), summing to 2.4 min.", "Our DFT code, r²SCAN+rVV10 single point with band energies (14 atoms, 120 k-points, bands at 193 k-points): 21 s on 16 vCPUs (Intel Xeon).", "Our DFT code, r²SCAN+rVV10 single point with density of states (14 atoms, 48 k-points, 384-point k-mesh for the density of states): 13 s on 16 vCPUs (Intel Xeon).", "Our DFT code, r²SCAN+rVV10+SOC single point with density of states (14 atoms, 48 k-points, 384-point k-mesh for the density of states): 26 s on 16 vCPUs (AMD EPYC).", "Together these used 64 vCPU-minutes."]}}